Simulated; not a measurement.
{"formula": "La2NiPdSb2", "space_group": "P-6m2", "property": "electric field gradients and quadrupole couplings", "method": {"name": "r²SCAN", "program": "our DFT code", "known_error": "In our tests on 74 crystals, 83 quadrupole couplings of various elements lay typically 10% from the measured ones, and within 25% four times in five, though small ones can be far off."}, "notes": ["The gradients are for atoms at rest. Vzz is the tensor's principal value of largest size. A coupling is the size of eQVzz/h, for the isotope's tabulated quadrupole moment Q (Stone, IAEA, INDC(NDS)-0833, 2021). A site's number counts its element's sites in the structure's order.", "Spin–orbit coupling is left out, which can move the gradients at and beside Sb. In our tests it moved some heavy elements' by next to nothing, and Bi's in Bi₂Se₃ by over half.", "The gradient at Pd is what is left of large parts that cancel. In our repeats of gradients over 0.3 × 10²¹ V/m² that passed our other checks, our DFT code's and VASP's sizes differed by over a quarter at 3 of 36 sites of Pd and 12 of 55 of Pt.", "The gradient at Ni is less sure than the known error says. In our repeats of gradients over 0.3 × 10²¹ V/m² that passed our other checks, our DFT code's and VASP's sizes differed by over a quarter at 17 of 48 sites of Ni and 12 of 44 of Ir, against 4% of all others."], "caution": "Some of these results are doubtful; see the notes after them.", "values": {"sites": {"La": {"Vzz_1e21_V_per_m2": -1.64, "asymmetry": 0.0, "isotope": "139La", "quadrupole_coupling_size_MHz": 8.16, "highest_NQR_line_MHz": 1.75}, "Ni": {"Vzz_1e21_V_per_m2": 3.77, "asymmetry": 0.0, "isotope": "61Ni", "quadrupole_coupling_size_MHz": 14.8, "highest_NQR_line_MHz": 7.39}, "Pd": {"Vzz_1e21_V_per_m2": 15.7, "asymmetry": 0.0, "isotope": "105Pd", "quadrupole_coupling_size_MHz": 250, "highest_NQR_line_MHz": 75.0}, "Sb1": {"Vzz_1e21_V_per_m2": -5.96, "asymmetry": 0.0, "Vzz_axis": "along c", "isotope": "121Sb", "quadrupole_coupling_size_MHz": 78.2, "highest_NQR_line_MHz": 23.5}, "Sb2": {"Vzz_1e21_V_per_m2": -9.13, "asymmetry": 0.0, "Vzz_axis": "along c", "isotope": "121Sb", "quadrupole_coupling_size_MHz": 120, "highest_NQR_line_MHz": 36.0}}}, "structure": {"cell": {"a": 4.53, "c": 8.361}, "sites": [["La", "2g", 0, 0, 0.2476], ["Ni", "1c", "1/3", "2/3", 0], ["Pd", "1f", "2/3", "1/3", 0.5], ["Sb", "1d", "1/3", "2/3", 0.5], ["Sb", "1e", "2/3", "1/3", 0]], "relaxed_in": "r²SCAN", "starting_structure": "a calculated one from the Open Quantum Materials Database"}, "ground_state": {"method": "r²SCAN", "program": "our DFT code", "energy_above_hull_meV_per_atom": 46, "magnetic_order": "none"}, "notes_on_the_results": {"notes": ["By Löwdin's projections, Sb1's p orbital along the axis of Vzz holds 1.35 electrons, and the two across it 1.24 each on average; Sb2's p orbital along the axis of Vzz holds 1.37 electrons, and the two across it 1.27 each on average. These counts move charge from anions to cations, so they compare only between sites with like neighbours, and to about 0.03 electron. In our tests an imbalance of under 0.2 electron followed the gradient poorly.", "At La, Ni and Pd, a coarser mesh of k-points may change the gradient by up to a quarter, or by 0.04 × 10²¹ V/m² where it is small."]}, "run_times": {"this_property": ["Our DFT code, r²SCAN single point with electric field gradients (6 atoms, 3,240 k-points): 24 s on 16 vCPUs (AMD EPYC).", "Our DFT code, r²SCAN single point with electric field gradients (6 atoms, 1,568 k-points): 37 s on 4 vCPUs (AMD EPYC).", "Our DFT code, r²SCAN single point (6 atoms, 726 k-points): 23 s on 4 vCPUs (AMD EPYC).", "Together these used 10 vCPU-minutes."]}}